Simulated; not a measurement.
{"formula": "Ba2AgCuS2F2", "space_group": "P-4m2", "property": "orbital make-up of the electronic states", "method": {"name": "r²SCAN, with Löwdin's projections of the states", "program": "our DFT code", "known_error": "In our tests on 61 crystals, our DFT code and VASP agreed within 0.05 eV on a centre and 1 point on a share nine times in ten, but another choice of orbitals often changes a share by 10 to 60% of itself, and typically moves a centre by 0.1 eV, or by 0.3 for an early metal's d and 0.7 for a metal's p."}, "notes": ["Our DFT code projects the states on free atoms' orbitals, made orthogonal by Löwdin's method, and our own script averages over energy, so counts and shares are approximate.", "A shell's centre is the mean energy of the middle 80% of its filled states, over all its element's atoms, and its marks are the means around their 10% and 90% points. Its count includes its share of the bonds, so a formally empty shell has one too.", "What a shell has below the lowest energy that is counted, as in the 2s bands of N, O and F, is left out, so its count can be short.", "Energies are from the valence-band top, and states are counted down to −12 eV, or −17 for Ba 5p. A shell may have gaps between its marks, so its centre is a mean and needn't be a level. Weight in a distant band can pull a mark far out, and the centre too.", "The shares of the highest filled and the lowest empty state are means over any states that are degenerate with them. Those within 0.3 eV can differ, since a flatter band nearby can outweigh that state.", "The empty d shell of Ba is projected on for the shares, and not for the counts.", "The d shell of Ba is wide enough to take in part of the neighbours' states, so its weight in the filled states can be too high.", "These states are calculated without spin–orbit coupling, which would split Ba 5p.", "The remaining notes are on the crystal's structure and ground state.", "r²SCAN puts Cu's and Ag's filled d levels too high, so such a compound's gap is typically 0.6 to 1.1 eV too narrow, and can close."], "caution": "Some of these results are doubtful; see the notes after them.", "structure": {"cell": {"a": 4.184, "c": 9.2}, "sites": [["Ag", "1a", 0, 0, 0], ["Ba", "2g", 0, 0.5, 0.3279], ["Cu", "1b", 0.5, 0.5, 0], ["S", "2g", 0, 0.5, 0.8383], ["F", "1c", 0.5, 0.5, 0.5], ["F", "1d", 0, 0, 0.5]], "relaxed_in": "r²SCAN", "starting_structure": "a calculated one from the Open Quantum Materials Database"}, "values": {"filled_shells": {"Ag 4d": {"electrons_per_atom": 9.8, "centre_eV": -3.91, "lower_mark_eV": -5.0, "upper_mark_eV": -1.7}, "Ba 5p": {"electrons_per_atom": 5.9, "centre_eV": -12.57, "lower_mark_eV": -13.3, "upper_mark_eV": -11.3}, "Cu 3d": {"electrons_per_atom": 9.9, "centre_eV": -1.33, "lower_mark_eV": -2.7, "upper_mark_eV": -0.5}, "S 3p": {"electrons_per_atom": 5.1, "centre_eV": -2.9, "lower_mark_eV": -5.0, "upper_mark_eV": -0.5}, "F 2p": {"electrons_per_atom": 5.7, "centre_eV": -5.15, "lower_mark_eV": -5.5, "upper_mark_eV": -4.6}}, "shares_within_0.3_eV_of_the_valence_band_top_percent": {"S 3p": 46, "Cu 3d": 39, "Ag 4d": 8, "Ba 5d": 3, "the rest": 2}, "shares_within_0.3_eV_of_the_conduction_band_bottom_percent": {"S 3p": 18, "Ba 5d": 4, "F 2p": 1, "the rest": 77}, "shares_of_the_highest_filled_state_percent": {"S 3p": 53, "Cu 3d": 35, "Ag 4d": 9, "Ba 5d": 2, "the rest": 1}, "shares_of_the_lowest_empty_state_percent": {"S 3p": 15, "Ba 5d": 2, "the rest": 83}}, "ground_state": {"method": "r²SCAN", "program": "our DFT code", "energy_above_hull_meV_per_atom": 32, "magnetic_order": "none"}, "notes_on_the_results": {"notes": ["The highest energy at which Ba 5p holds most of the states is −11.97 eV, and the next band begins 6.15 eV above that.", "The rest of the states lies in shells that aren't named, such as most elements' outer s, or in no orbital, as between the atoms. At the conduction-band bottom it is so large that the named shells are a poor description. Most metals' empty p shells aren't projected on, so their neighbours' counts and shares take in part of that weight."]}, "run_times": {"this_property": ["Our DFT code, r²SCAN single point with density of states, 2 runs (8 atoms, 108 k-points, 1,014-point k-mesh for the density of states): 15 to 16 s each on 16 vCPUs (AMD EPYC).", "Of these, the runs added for the analysis of the shells (methods run: r²SCAN) used 4.3 vCPU-minutes.", "Of these, the runs added for the analysis of the band edges (methods run: r²SCAN) used 4.0 vCPU-minutes.", "A calculation may also rest on runs that weren't added for it."]}}